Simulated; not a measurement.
{"formula": "EuMn(CO3)2", "space_group": "R-3", "property": "effective masses", "method": {"name": "r²SCAN+U without spin–orbit coupling or phonons, as the bare bands' conductivity masses, averaged over each edge's carriers at 300 K", "program": "The DFT code and BoltzTraP2 26.3.1"}, "notes": ["A carrier's mass is the harmonic mean over directions.", "The distance to the next band is the least at one k-point, among the states within 0.1 eV of the edge.", "A density-of-states mass is that of one band with both spins which would hold as many carriers.", "Spin–orbit coupling on its heavy atoms can change the masses markedly.", "The moments are held in their order, which a real crystal may have lost at 300 K. Another order, even of nearly the same energy, can halve or double a heavy mass.", "Values are capped at 50 mₑ. A heavier mass is only rough, and the interpolation's noise can make it far too light.", "These masses can depend strongly on the U, and with the same U two codes differed by a quarter in one of our tests. Real carriers in such a crystal may hop as small polarons, which are left out.", "Coordinates of k are in the reciprocal axes of the conventional cell.", "The remaining notes are on the crystal's structure and ground state.", "r²SCAN can make the volume of a compound of divalent Eu 5% too small.", "r²SCAN puts europium's filled 4f states too high, so the real gap may be much wider than r²SCAN's.", "r²SCAN+U can choose the wrong magnetic order, or give one to a crystal that really has none."], "caution": "Some of these results are doubtful; see the notes after them.", "values": {"electron_mass_mₑ": 1.7, "electron_masses_by_direction_mₑ": {"in the ab plane": 1.4, "along c": 2.5}, "electron_density_of_states_mass_mₑ": 1.5, "effective_density_of_conduction_states_at_300_K_per_cm3": 4.4e+19, "conduction_bottom_at": "zone-boundary point k = (0, 0, 1.5)", "distance_to_the_next_conduction_band_of_its_spin_eV": 0.12, "distance_to_the_conduction_bottom_of_the_other_spin_eV": 0.03, "hole_mass_mₑ": "over 50", "hole_masses_by_direction_mₑ": {"in the ab plane": "over 50", "along c": "over 50"}, "hole_density_of_states_mass_mₑ": "over 50", "valence_top_at": "zone-boundary point k = (0, 0.5, 1)", "distance_to_the_next_valence_band_of_its_spin_eV": 0.0, "distance_to_the_valence_top_of_the_other_spin_eV": "over 3"}, "structure": {"cell": {"a": 4.988, "c": 16.859}, "sites": [["Eu", "3a", 0, 0, 0], ["Mn", "3b", 0, 0, 0.5], ["C", "6c", 0, 0, 0.2424], ["O", "18f", 0.044, 0.2772, 0.2437]], "relaxed_in": "r²SCAN+U (U = 1.7 eV on Mn)", "starting_structure": "a calculated one from the Open Quantum Materials Database"}, "ground_state": {"method": "r²SCAN+U", "program": "dft", "energy_above_hull_meV_per_atom": 22, "magnetic_order": "ferrimagnetic", "kind_of_order_is_decided_in_this_method": false}, "notes_on_the_results": {"notes": ["Holes, whose edge lies at the zone-boundary point k = (0, 0.5, 1): 190 mₑ in the ab plane and 530 along c, with a harmonic mean of 240. Their density-of-states mass, that of one band with both spins which would hold as many carriers as all their valleys do, is 62 mₑ. At the edge's own wavevector, the next band of its spin lies 0.01 eV lower. Among the states within 0.1 eV of the edge, that vertical distance falls to zero. The other spin's edge lies about 3.32 eV lower.", "The gap of these bands, 1.06 eV, is well under HSE06's, 3.06, so their edges may be other states than the real ones, or have other shapes.", "r²SCAN+U puts europium's filled 4f states too high, so the holes here may be theirs where a real crystal's aren't.", "The remaining notes are on the crystal's structure and ground state.", "The magnetic order is undecided, since the lowest states are too close to rank with confidence."], "on_the_method": {"known_error": "We have no test on magnets or on bands as narrow as its holes', whose masses depend strongly on the functional and the U, and whose real carriers often hop as small polarons."}}, "run_times": {"this_property": ["r²SCAN+U single point with band energies, 6 runs (10 atoms, 400 k-points, spin-polarised): from 7 s (bands at 1 k-point) to 22 s (bands at 320 k-points) on 16 vCPUs (AMD EPYC), summing to 91 s.", "BoltzTraP2, band interpolation and Boltzmann transport (10 atoms, 11 bands, 424 irreducible k-points): 15 s on 4 vCPUs (AMD EPYC).", "Together these used 25 vCPU-minutes."]}}